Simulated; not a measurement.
{"series": "ZrO2 with n Ca on cation sites and n anion vacancies, in a cell of 32 formula units, as a (001) film at -2% strain", "what_changes": "the number n", "about": "These values are gathered from the members' own records, and the series may have further members that aren't given here. A pair of members is compared in the methods that have both. The methods disagree on it if two put it in opposite orders, each by more than any stated margin, and it's otherwise too close to tell if one is within that margin. Signs are counted likewise. A percentage is null where the mean size is within the margin. Agreement between methods doesn't show that they're right.", "quantities": [{"quantity": "the monoclinic (P2₁/c) phase's energy over that of the polar phase in the film's named orientation, in meV per formula unit", "methods_and_checks": ["DFT, from structures that the learned potential PET-MAD proposed. Each semilocal functional has its own relaxations, and any other method is a single point on those of r²SCAN+rVV10. A film is a bulk cell, strained from its own composition's stress-free polar phase. This phase takes its lowest orientation on that plane in r²SCAN+rVV10, while the polar one that it's set against isn't turned. The other methods mostly keep that orientation, which needn't be their lowest. The nearest checks against measurements follow, for r²SCAN+rVV10. The tetragonal phase's energy over the monoclinic's at 0 K, against the heats of that change in hot HfO2 and ZrO2: 28% too high on 2 values (mark 30%); the change is 98% off. This missed our marks. Whether the dopants with which one lab found a high remanent polarisation (Y, La, Sr, Ba, Nd, Sm and Er) favour polar over monoclinic HfO2, at 6.25%, more than those with a low one (Al, Ga, In, Mg, Co and Ni): 42 of 42 pairs go the right way. This met our marks. The order within either group wasn't tested. Which way HfO2's phases move with more Y, Sr, Ba, Mg or Ce, against experiment: 5 of 6 go the right way. This met our marks. The wrong one is Mg's."], "members": [{"member": "n = 0 (Zr32O64)", "r²SCAN+rVV10": -26.5, "r²SCAN": -41.6, "PBEsol": -42.6, "LDA": -28.9, "HSE06": -49.4, "RPA@r²SCAN": -27.8}, {"member": "n = 1 (Zr31CaO63)", "r²SCAN+rVV10": -17.9, "r²SCAN": -32.6, "PBEsol": -33.2, "LDA": -19.2, "HSE06": -40.8}, {"member": "n = 2 (Zr30Ca2O62)", "note": "No value, as the polar phase relaxed to a structure nearer to the cubic phase."}], "agreement": {"margin": 2.0, "all methods": {"on_each_member's_sign": {"agree": 2, "disagree": 0}, "on_each_pair's_order": {"agree": 1, "disagree": 0}}, "r²SCAN against r²SCAN+rVV10": {"on_each_member's_sign": {"agree": 2, "disagree": 0}, "on_each_pair's_order": {"agree": 1, "disagree": 0}, "mean_difference": -14.9, "mean_absolute_difference_as_percent_of_the_mean_size": 67.1, "mean_absolute_difference_in_changes_between_members_as_percent_of_their_mean_size": 4.7}, "PBEsol against r²SCAN+rVV10": {"on_each_member's_sign": {"agree": 2, "disagree": 0}, "on_each_pair's_order": {"agree": 1, "disagree": 0}, "mean_difference": -15.7, "mean_absolute_difference_as_percent_of_the_mean_size": 70.7, "mean_absolute_difference_in_changes_between_members_as_percent_of_their_mean_size": 9.3}, "LDA against r²SCAN+rVV10": {"on_each_member's_sign": {"agree": 2, "disagree": 0}, "on_each_pair's_order": {"agree": 1, "disagree": 0}, "mean_difference": -1.85, "mean_absolute_difference_as_percent_of_the_mean_size": 8.3, "mean_absolute_difference_in_changes_between_members_as_percent_of_their_mean_size": 12.8}, "HSE06 against r²SCAN+rVV10": {"on_each_member's_sign": {"agree": 2, "disagree": 0}, "on_each_pair's_order": {"agree": 1, "disagree": 0}, "mean_difference": -22.9, "mean_absolute_difference_as_percent_of_the_mean_size": 103.2, "mean_absolute_difference_in_changes_between_members_as_percent_of_their_mean_size": 0.0}}}, {"quantity": "the tetragonal (P4₂/nmc) phase's energy over that of the polar phase in the film's named orientation, in meV per formula unit", "methods_and_checks": ["DFT, from structures that the learned potential PET-MAD proposed. Each semilocal functional has its own relaxations, and any other method is a single point on those of r²SCAN+rVV10. A film is a bulk cell, strained from its own composition's stress-free polar phase. This phase takes its lowest orientation on that plane in r²SCAN+rVV10, while the polar one that it's set against isn't turned. The other methods mostly keep that orientation, which needn't be their lowest. The nearest checks against measurements follow, for r²SCAN+rVV10. The tetragonal phase's energy over the monoclinic's at 0 K, against the heats of that change in hot HfO2 and ZrO2: 28% too high on 2 values (mark 30%); the change is 98% off. This missed our marks. Whether the dopants with which one lab found a high remanent polarisation (Y, La, Sr, Ba, Nd, Sm and Er) favour polar over monoclinic HfO2, at 6.25%, more than those with a low one (Al, Ga, In, Mg, Co and Ni): 42 of 42 pairs go the right way. This met our marks. The order within either group wasn't tested. Which way HfO2's phases move with more Y, Sr, Ba, Mg or Ce, against experiment: 5 of 6 go the right way. This met our marks. The wrong one is Mg's."], "members": [{"member": "n = 0 (Zr32O64)", "r²SCAN+rVV10": 18.0, "r²SCAN": 23.3, "PBEsol": 15.4, "LDA": -4.6, "HSE06": 22.2, "RPA@r²SCAN": 14.2}, {"member": "n = 1 (Zr31CaO63)", "r²SCAN+rVV10": 5.3, "r²SCAN": 11.8, "PBEsol": 4.0, "LDA": -17.6, "HSE06": 11.1}, {"member": "n = 2 (Zr30Ca2O62)", "note": "No value, as the polar phase relaxed to a structure nearer to the cubic phase."}], "agreement": {"margin": 2.0, "all methods": {"on_each_member's_sign": {"agree": 0, "disagree": 2}, "on_each_pair's_order": {"agree": 1, "disagree": 0}}, "r²SCAN against r²SCAN+rVV10": {"on_each_member's_sign": {"agree": 2, "disagree": 0}, "on_each_pair's_order": {"agree": 1, "disagree": 0}, "mean_difference": 5.9, "mean_absolute_difference_as_percent_of_the_mean_size": 50.6, "mean_absolute_difference_in_changes_between_members_as_percent_of_their_mean_size": 9.4}, "PBEsol against r²SCAN+rVV10": {"on_each_member's_sign": {"agree": 2, "disagree": 0}, "on_each_pair's_order": {"agree": 1, "disagree": 0}, "mean_difference": -1.95, "mean_absolute_difference_as_percent_of_the_mean_size": 16.7, "mean_absolute_difference_in_changes_between_members_as_percent_of_their_mean_size": 10.2}, "LDA against r²SCAN+rVV10": {"on_each_member's_sign": {"agree": 0, "disagree": 2}, "on_each_pair's_order": {"agree": 1, "disagree": 0}, "mean_difference": -22.8, "mean_absolute_difference_as_percent_of_the_mean_size": 195.3, "mean_absolute_difference_in_changes_between_members_as_percent_of_their_mean_size": 2.4}, "HSE06 against r²SCAN+rVV10": {"on_each_member's_sign": {"agree": 2, "disagree": 0}, "on_each_pair's_order": {"agree": 1, "disagree": 0}, "mean_difference": 5.0, "mean_absolute_difference_as_percent_of_the_mean_size": 42.9, "mean_absolute_difference_in_changes_between_members_as_percent_of_their_mean_size": 12.6}}}, {"quantity": "the best-oriented polar phase's energy over that of the polar phase in the film's named orientation, in meV per formula unit", "methods_and_checks": ["DFT, from structures that the learned potential PET-MAD proposed. Each semilocal functional has its own relaxations, and any other method is a single point on those of r²SCAN+rVV10. A film is a bulk cell, strained from its own composition's stress-free polar phase. This phase takes its lowest orientation on that plane in r²SCAN+rVV10, while the polar one that it's set against isn't turned. The other methods mostly keep that orientation, which needn't be their lowest. The nearest checks against measurements follow, for r²SCAN+rVV10. The tetragonal phase's energy over the monoclinic's at 0 K, against the heats of that change in hot HfO2 and ZrO2: 28% too high on 2 values (mark 30%); the change is 98% off. This missed our marks. Whether the dopants with which one lab found a high remanent polarisation (Y, La, Sr, Ba, Nd, Sm and Er) favour polar over monoclinic HfO2, at 6.25%, more than those with a low one (Al, Ga, In, Mg, Co and Ni): 42 of 42 pairs go the right way. This met our marks. The order within either group wasn't tested. Which way HfO2's phases move with more Y, Sr, Ba, Mg or Ce, against experiment: 5 of 6 go the right way. This met our marks. The wrong one is Mg's."], "members": [{"member": "n = 0 (Zr32O64)", "r²SCAN+rVV10": -23.3, "r²SCAN": -21.9, "PBEsol": -22.2, "LDA": -24.1, "HSE06": -19.8, "RPA@r²SCAN": -14.3}, {"member": "n = 1 (Zr31CaO63)", "r²SCAN+rVV10": -24.6, "r²SCAN": -23.4, "PBEsol": -23.3, "LDA": -25.2, "HSE06": -21.6}, {"member": "n = 2 (Zr30Ca2O62)", "note": "No value, as the polar phase relaxed to a structure nearer to the cubic phase."}], "agreement": {"margin": 2.0, "all methods": {"on_each_member's_sign": {"agree": 2, "disagree": 0}, "on_each_pair's_order": {"agree": 0, "disagree": 0, "too_close_to_tell": 1}}, "r²SCAN against r²SCAN+rVV10": {"on_each_member's_sign": {"agree": 2, "disagree": 0}, "on_each_pair's_order": {"agree": 0, "disagree": 0, "too_close_to_tell": 1}, "mean_difference": 1.3, "mean_absolute_difference_as_percent_of_the_mean_size": 5.4, "mean_absolute_difference_in_changes_between_members_as_percent_of_their_mean_size": null}, "PBEsol against r²SCAN+rVV10": {"on_each_member's_sign": {"agree": 2, "disagree": 0}, "on_each_pair's_order": {"agree": 0, "disagree": 0, "too_close_to_tell": 1}, "mean_difference": 1.2, "mean_absolute_difference_as_percent_of_the_mean_size": 5.0, "mean_absolute_difference_in_changes_between_members_as_percent_of_their_mean_size": null}, "LDA against r²SCAN+rVV10": {"on_each_member's_sign": {"agree": 2, "disagree": 0}, "on_each_pair's_order": {"agree": 0, "disagree": 0, "too_close_to_tell": 1}, "mean_difference": -0.7, "mean_absolute_difference_as_percent_of_the_mean_size": 2.9, "mean_absolute_difference_in_changes_between_members_as_percent_of_their_mean_size": null}, "HSE06 against r²SCAN+rVV10": {"on_each_member's_sign": {"agree": 2, "disagree": 0}, "on_each_pair's_order": {"agree": 0, "disagree": 0, "too_close_to_tell": 1}, "mean_difference": 3.25, "mean_absolute_difference_as_percent_of_the_mean_size": 13.6, "mean_absolute_difference_in_changes_between_members_as_percent_of_their_mean_size": null}}}, {"quantity": "the polar phase's gap, in eV", "methods_and_checks": ["DFT, from structures that the learned potential PET-MAD proposed. Each semilocal functional has its own relaxations, and any other method is a single point on those of r²SCAN+rVV10. A film is a bulk cell, strained from its own composition's stress-free polar phase. The gap counts a defect's level. The nearest checks against measurements follow. The HSE06 gap, against a film of Hf0.5Zr0.5O2: 6% too high on 1 value (mark 10%). This met our marks."], "members": [{"member": "n = 0 (Zr32O64)", "r²SCAN+rVV10": 4.37, "r²SCAN": 4.37, "PBEsol": 3.82, "LDA": 3.86, "HSE06": 5.49, "G₀W₀@r²SCAN": 5.78}, {"member": "n = 1 (Zr31CaO63)", "r²SCAN+rVV10": 3.93, "r²SCAN": 3.99, "PBEsol": 3.52, "LDA": 3.5, "HSE06": 5.07}, {"member": "n = 2 (Zr30Ca2O62)", "note": "No value, as the polar phase relaxed to a structure nearer to the cubic phase."}], "agreement": {"margin": 0.03, "all methods": {"on_each_member's_sign": {"agree": 2, "disagree": 0}, "on_each_pair's_order": {"agree": 1, "disagree": 0}}, "r²SCAN against r²SCAN+rVV10": {"on_each_member's_sign": {"agree": 2, "disagree": 0}, "on_each_pair's_order": {"agree": 1, "disagree": 0}, "mean_difference": 0.03, "mean_absolute_difference_as_percent_of_the_mean_size": 0.7, "mean_absolute_difference_in_changes_between_members_as_percent_of_their_mean_size": 13.6}, "PBEsol against r²SCAN+rVV10": {"on_each_member's_sign": {"agree": 2, "disagree": 0}, "on_each_pair's_order": {"agree": 1, "disagree": 0}, "mean_difference": -0.48, "mean_absolute_difference_as_percent_of_the_mean_size": 11.6, "mean_absolute_difference_in_changes_between_members_as_percent_of_their_mean_size": 31.8}, "LDA against r²SCAN+rVV10": {"on_each_member's_sign": {"agree": 2, "disagree": 0}, "on_each_pair's_order": {"agree": 1, "disagree": 0}, "mean_difference": -0.47, "mean_absolute_difference_as_percent_of_the_mean_size": 11.3, "mean_absolute_difference_in_changes_between_members_as_percent_of_their_mean_size": 18.2}, "HSE06 against r²SCAN+rVV10": {"on_each_member's_sign": {"agree": 2, "disagree": 0}, "on_each_pair's_order": {"agree": 1, "disagree": 0}, "mean_difference": 1.13, "mean_absolute_difference_as_percent_of_the_mean_size": 27.2, "mean_absolute_difference_in_changes_between_members_as_percent_of_their_mean_size": 4.5}}}, {"quantity": "the barrier to uniform reversal by the tetragonal structure, in meV per formula unit", "methods_and_checks": ["DFT, from structures that the learned potential PET-MAD proposed. Each semilocal functional has its own relaxations, and any other method is a single point on those of r²SCAN+rVV10. A film is a bulk cell, strained from its own composition's stress-free polar phase. A barrier is its top over the starting state, so it leaves out the larger climb from any lower structure on the way. Barriers have no measured values. The nearest checks against measurements follow, for r²SCAN+rVV10. The steepest slope of a uniform reversal's energy against its polarisation, on the route where it's least, against the coercive fields along c of (111) HfO2 films with Ce, Y or Zr: 7.7 times as large on 5 values (mark 50%). This missed our marks. Films switch by nuclei and moving walls."], "members": [{"member": "n = 0 (Zr32O64)", "r²SCAN+rVV10": 46.6, "r²SCAN": 45.4, "PBEsol": 43.5, "LDA": 38.8, "HSE06": 42.7, "RPA@r²SCAN": 47.1}, {"member": "n = 1 (Zr31CaO63)", "r²SCAN+rVV10": 35.2, "r²SCAN": 34.9, "PBEsol": 32.8, "LDA": 27.2, "HSE06": 32.4}, {"member": "n = 2 (Zr30Ca2O62)", "note": "No value, as the polar phase relaxed to a structure nearer to the cubic phase."}], "agreement": {"margin": 2.0, "all methods": {"on_each_member's_sign": {"agree": 2, "disagree": 0}, "on_each_pair's_order": {"agree": 1, "disagree": 0}}, "r²SCAN against r²SCAN+rVV10": {"on_each_member's_sign": {"agree": 2, "disagree": 0}, "on_each_pair's_order": {"agree": 1, "disagree": 0}, "mean_difference": -0.75, "mean_absolute_difference_as_percent_of_the_mean_size": 1.8, "mean_absolute_difference_in_changes_between_members_as_percent_of_their_mean_size": 7.9}, "PBEsol against r²SCAN+rVV10": {"on_each_member's_sign": {"agree": 2, "disagree": 0}, "on_each_pair's_order": {"agree": 1, "disagree": 0}, "mean_difference": -2.75, "mean_absolute_difference_as_percent_of_the_mean_size": 6.7, "mean_absolute_difference_in_changes_between_members_as_percent_of_their_mean_size": 6.1}, "LDA against r²SCAN+rVV10": {"on_each_member's_sign": {"agree": 2, "disagree": 0}, "on_each_pair's_order": {"agree": 1, "disagree": 0}, "mean_difference": -7.9, "mean_absolute_difference_as_percent_of_the_mean_size": 19.3, "mean_absolute_difference_in_changes_between_members_as_percent_of_their_mean_size": 1.8}, "HSE06 against r²SCAN+rVV10": {"on_each_member's_sign": {"agree": 2, "disagree": 0}, "on_each_pair's_order": {"agree": 1, "disagree": 0}, "mean_difference": -3.35, "mean_absolute_difference_as_percent_of_the_mean_size": 8.2, "mean_absolute_difference_in_changes_between_members_as_percent_of_their_mean_size": 9.6}}}, {"quantity": "the barrier to uniform reversal across the cation planes, in meV per formula unit", "methods_and_checks": ["DFT, from structures that the learned potential PET-MAD proposed. Each semilocal functional has its own relaxations, and any other method is a single point on those of r²SCAN+rVV10. A film is a bulk cell, strained from its own composition's stress-free polar phase. A barrier is its top over the starting state, so it leaves out the larger climb from any lower structure on the way. Barriers have no measured values. The nearest checks against measurements follow, for r²SCAN+rVV10. The steepest slope of a uniform reversal's energy against its polarisation, on the route where it's least, against the coercive fields along c of (111) HfO2 films with Ce, Y or Zr: 7.7 times as large on 5 values (mark 50%). This missed our marks. Films switch by nuclei and moving walls."], "members": [{"member": "n = 0 (Zr32O64)", "note": "Its own record lists a doubt. In LDA the band across the cation planes settled on another way than in r²SCAN+rVV10, so its top (114.5 meV per formula unit) isn't counted as this route's barrier.", "r²SCAN+rVV10": 123.2, "r²SCAN": 132.4, "PBEsol": 130.0, "HSE06": 152.2, "RPA@r²SCAN": 143.8}, {"member": "n = 1 (Zr31CaO63)", "r²SCAN+rVV10": 119.2, "r²SCAN": 128.9, "PBEsol": 120.5, "LDA": 121.1, "HSE06": 146.7}, {"member": "n = 2 (Zr30Ca2O62)", "note": "No value, as the polar phase relaxed to a structure nearer to the cubic phase."}], "agreement": {"margin": 2.0, "all methods": {"on_each_member's_sign": {"agree": 2, "disagree": 0}, "on_each_pair's_order": {"agree": 1, "disagree": 0}}, "r²SCAN against r²SCAN+rVV10": {"on_each_member's_sign": {"agree": 2, "disagree": 0}, "on_each_pair's_order": {"agree": 1, "disagree": 0}, "mean_difference": 9.45, "mean_absolute_difference_as_percent_of_the_mean_size": 7.8, "mean_absolute_difference_in_changes_between_members_as_percent_of_their_mean_size": 12.5}, "PBEsol against r²SCAN+rVV10": {"on_each_member's_sign": {"agree": 2, "disagree": 0}, "on_each_pair's_order": {"agree": 1, "disagree": 0}, "mean_difference": 4.05, "mean_absolute_difference_as_percent_of_the_mean_size": 3.3, "mean_absolute_difference_in_changes_between_members_as_percent_of_their_mean_size": 137.5}, "HSE06 against r²SCAN+rVV10": {"on_each_member's_sign": {"agree": 2, "disagree": 0}, "on_each_pair's_order": {"agree": 1, "disagree": 0}, "mean_difference": 28.2, "mean_absolute_difference_as_percent_of_the_mean_size": 23.3, "mean_absolute_difference_in_changes_between_members_as_percent_of_their_mean_size": 37.5}}}, {"quantity": "the barrier on the lowest free path found, in meV per formula unit", "methods_and_checks": ["DFT, from structures that the learned potential PET-MAD proposed. Each semilocal functional has its own relaxations, and any other method is a single point on those of r²SCAN+rVV10. A film is a bulk cell, strained from its own composition's stress-free polar phase. A barrier is its top over the starting state, so it leaves out the larger climb from any lower structure on the way. On a free path the rows of atoms needn't reverse in step, so its barrier depends on the cell's size. The main method is r²SCAN+rVV10. The other methods have only the saddle that is highest in the main one. Barriers have no measured values. The nearest checks against measurements follow, for r²SCAN+rVV10. The steepest slope of a uniform reversal's energy against its polarisation, on the route where it's least, against the coercive fields along c of (111) HfO2 films with Ce, Y or Zr: 7.7 times as large on 5 values (mark 50%). This missed our marks. Films switch by nuclei and moving walls."], "members": [{"member": "n = 0 (Zr32O64)", "note": "Its own record lists a doubt. In PET-MAD the free path passes through a structure 31 meV per formula unit below both polar states. The barrier that is given counts from the start, and the climb out of that structure is larger.", "r²SCAN+rVV10": 27.7, "r²SCAN": 27.8, "PBEsol": 25.8, "LDA": 29.5, "HSE06": 31.3}, {"member": "n = 1 (Zr31CaO63)", "r²SCAN+rVV10": 25.9, "r²SCAN": 27.0, "PBEsol": 24.0, "LDA": 16.7, "HSE06": 24.9}, {"member": "n = 2 (Zr30Ca2O62)", "note": "No value, as the polar phase relaxed to a structure nearer to the cubic phase."}], "agreement": {"margin": 2.0, "all methods": {"on_each_member's_sign": {"agree": 2, "disagree": 0}, "on_each_pair's_order": {"agree": 0, "disagree": 0, "too_close_to_tell": 1}}, "r²SCAN against r²SCAN+rVV10": {"on_each_member's_sign": {"agree": 2, "disagree": 0}, "on_each_pair's_order": {"agree": 0, "disagree": 0, "too_close_to_tell": 1}, "mean_difference": 0.6, "mean_absolute_difference_as_percent_of_the_mean_size": 2.2, "mean_absolute_difference_in_changes_between_members_as_percent_of_their_mean_size": null}, "PBEsol against r²SCAN+rVV10": {"on_each_member's_sign": {"agree": 2, "disagree": 0}, "on_each_pair's_order": {"agree": 0, "disagree": 0, "too_close_to_tell": 1}, "mean_difference": -1.9, "mean_absolute_difference_as_percent_of_the_mean_size": 7.1, "mean_absolute_difference_in_changes_between_members_as_percent_of_their_mean_size": null}, "LDA against r²SCAN+rVV10": {"on_each_member's_sign": {"agree": 2, "disagree": 0}, "on_each_pair's_order": {"agree": 0, "disagree": 0, "too_close_to_tell": 1}, "mean_difference": -3.7, "mean_absolute_difference_as_percent_of_the_mean_size": 20.5, "mean_absolute_difference_in_changes_between_members_as_percent_of_their_mean_size": null}, "HSE06 against r²SCAN+rVV10": {"on_each_member's_sign": {"agree": 2, "disagree": 0}, "on_each_pair's_order": {"agree": 0, "disagree": 0, "too_close_to_tell": 1}, "mean_difference": 1.3, "mean_absolute_difference_as_percent_of_the_mean_size": 8.6, "mean_absolute_difference_in_changes_between_members_as_percent_of_their_mean_size": null}}}, {"quantity": "the polarisation that reverses by the tetragonal structure, in μC/cm²", "methods_and_checks": ["DFT, from structures that the learned potential PET-MAD proposed. Each semilocal functional has its own relaxations, and any other method is a single point on those of r²SCAN+rVV10. A film is a bulk cell, strained from its own composition's stress-free polar phase. The nearest checks against measurements follow, for r²SCAN+rVV10. The polarisation by the tetragonal route, against spontaneous ones inferred from Y-doped HfO2 films: 12% off on 3 values (mark 20%). This met our marks. That polarisation, against √3 times the remanent one of (111) HfO2 films with Ce, Y or Zr: 2.1 times as large on 5 values (mark 20%); the changes are 46% off; 2 of 2 go the right way. This missed our marks. A remanent value counts only the part of a film that is polar and switches."], "members": [{"member": "n = 0 (Zr32O64)", "r²SCAN+rVV10": 60.7, "r²SCAN": 59.1, "PBEsol": 61.0, "LDA": 62.0}, {"member": "n = 1 (Zr31CaO63)", "r²SCAN+rVV10": 54.5, "r²SCAN": 53.3, "PBEsol": 55.0, "LDA": 55.2}, {"member": "n = 2 (Zr30Ca2O62)", "note": "No value, as the polar phase relaxed to a structure nearer to the cubic phase."}], "agreement": {"margin": 0.3, "all methods": {"on_each_member's_sign": {"agree": 2, "disagree": 0}, "on_each_pair's_order": {"agree": 1, "disagree": 0}}, "r²SCAN against r²SCAN+rVV10": {"on_each_member's_sign": {"agree": 2, "disagree": 0}, "on_each_pair's_order": {"agree": 1, "disagree": 0}, "mean_difference": -1.4, "mean_absolute_difference_as_percent_of_the_mean_size": 2.4, "mean_absolute_difference_in_changes_between_members_as_percent_of_their_mean_size": 6.5}, "PBEsol against r²SCAN+rVV10": {"on_each_member's_sign": {"agree": 2, "disagree": 0}, "on_each_pair's_order": {"agree": 1, "disagree": 0}, "mean_difference": 0.4, "mean_absolute_difference_as_percent_of_the_mean_size": 0.7, "mean_absolute_difference_in_changes_between_members_as_percent_of_their_mean_size": 3.2}, "LDA against r²SCAN+rVV10": {"on_each_member's_sign": {"agree": 2, "disagree": 0}, "on_each_pair's_order": {"agree": 1, "disagree": 0}, "mean_difference": 1.0, "mean_absolute_difference_as_percent_of_the_mean_size": 1.7, "mean_absolute_difference_in_changes_between_members_as_percent_of_their_mean_size": 9.7}}}, {"quantity": "the polarisation that reverses across the cation planes, in μC/cm²", "methods_and_checks": ["DFT, from structures that the learned potential PET-MAD proposed. Each semilocal functional has its own relaxations, and any other method is a single point on those of r²SCAN+rVV10. A film is a bulk cell, strained from its own composition's stress-free polar phase. The nearest checks against measurements follow, for r²SCAN+rVV10. The polarisation by the tetragonal route, against spontaneous ones inferred from Y-doped HfO2 films: 12% off on 3 values (mark 20%). This met our marks. That polarisation, against √3 times the remanent one of (111) HfO2 films with Ce, Y or Zr: 2.1 times as large on 5 values (mark 20%); the changes are 46% off; 2 of 2 go the right way. This missed our marks. A remanent value counts only the part of a film that is polar and switches."], "members": [{"member": "n = 0 (Zr32O64)", "r²SCAN+rVV10": 64.4, "r²SCAN": 65.3, "PBEsol": 64.7, "LDA": 65.6}, {"member": "n = 1 (Zr31CaO63)", "r²SCAN+rVV10": 63.9, "r²SCAN": 64.6, "PBEsol": 64.1, "LDA": 65.6}, {"member": "n = 2 (Zr30Ca2O62)", "note": "No value, as the polar phase relaxed to a structure nearer to the cubic phase."}], "agreement": {"margin": 0.3, "all methods": {"on_each_member's_sign": {"agree": 2, "disagree": 0}, "on_each_pair's_order": {"agree": 0, "disagree": 0, "too_close_to_tell": 1}}, "r²SCAN against r²SCAN+rVV10": {"on_each_member's_sign": {"agree": 2, "disagree": 0}, "on_each_pair's_order": {"agree": 1, "disagree": 0}, "mean_difference": 0.8, "mean_absolute_difference_as_percent_of_the_mean_size": 1.2, "mean_absolute_difference_in_changes_between_members_as_percent_of_their_mean_size": 40.0}, "PBEsol against r²SCAN+rVV10": {"on_each_member's_sign": {"agree": 2, "disagree": 0}, "on_each_pair's_order": {"agree": 1, "disagree": 0}, "mean_difference": 0.25, "mean_absolute_difference_as_percent_of_the_mean_size": 0.4, "mean_absolute_difference_in_changes_between_members_as_percent_of_their_mean_size": 20.0}, "LDA against r²SCAN+rVV10": {"on_each_member's_sign": {"agree": 2, "disagree": 0}, "on_each_pair's_order": {"agree": 0, "disagree": 0, "too_close_to_tell": 1}, "mean_difference": 1.45, "mean_absolute_difference_as_percent_of_the_mean_size": 2.3, "mean_absolute_difference_in_changes_between_members_as_percent_of_their_mean_size": 100.0}}}]}